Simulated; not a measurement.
{"formula": "Hf2Pd5Pt5", "space_group": "C2/m", "property": "relaxed structure and formation energy", "method": {"name": "r²SCAN", "program": "our DFT code", "known_error": "On alloys and other crystals with few anions or none in our tests, it missed measured formation enthalpies by 0.05 eV per atom and volumes by 1.5% on average. Its competing phases and elements may have used any of our builds. Put on one zero, their energies agreed within 0.13 meV per atom in nine of ten, but about one magnetic run in fifty ended in another state."}, "notes": ["A learned potential took the relaxation's first steps, and DFT finished it. No distortion of lower symmetry was looked for, except any that an order of spins or orbitals brings, so the crystal may be unstable against one.", "The values with spin–orbit coupling rest on a further run, with no atom moved. All the others leave it out. In our tests on six compounds, our DFT code and VASP differed by 0.01 eV per atom on average in the coupling's effect on the formation energy.", "The hull is built from a list of measured and predicted phases of these elements, in the same method. Most of those were relaxed by a learned potential and then loosely by DFT, which in a few left the potential's cell as it was.", "In our tests the cohesive energies of 22 transition metals missed by 0.4 eV per atom on average, and a compound carries its elements' errors in proportion.", "The states at the Fermi level are averaged over about 0.1 eV.", "A label such as Pd1 counts that element's sites, in the structure's order.", "The formation energy is relative to hcp Hf, fcc Pd (ferromagnetic in r²SCAN, unlike the real metal; the moments lower that metal by about 10 meV per Pd atom) and fcc Pt.", "Our list of phases has no other structure of this formula, so none was compared."], "structure": {"cell": {"a": 11.876, "b": 3.951, "c": 8.922, "beta": 115.72}, "sites": [["Hf", "4i", 0.0841, 0, 0.7529], ["Pd", "2a", 0, 0, 0], ["Pd", "4i", 0.1675, 0, 0.5009], ["Pd", "4i", 0.2538, 0, 0.2529], ["Pt", "2d", 0, 0.5, 0.5], ["Pt", "4i", 0.334, 0, 0.9963], ["Pt", "4i", 0.4185, 0, 0.7474]], "relaxed_in": "r²SCAN", "before_relaxation": {"source": "a calculated one from the Alexandria database", "space_group": "C2/m", "cell": {"a": 11.983, "b": 3.985, "c": 8.971, "beta": 115.83}, "sites": [["Hf", "4i", 0.0842, 0, 0.7532], ["Pd", "2a", 0, 0, 0], ["Pd", "4i", 0.1671, 0, 0.5004], ["Pd", "4i", 0.254, 0, 0.2524], ["Pt", "2d", 0, 0.5, 0.5], ["Pt", "4i", 0.3339, 0, 0.9967], ["Pt", "4i", 0.4189, 0, 0.7478]]}}, "values": {"formation_energy_eV_per_atom": -0.735, "energy_above_hull_meV_per_atom": 19, "cohesive_energy_eV_per_atom": 5.87, "band_gap_eV": 0.0, "states_at_fermi_level_per_eV_per_atom": 0.61, "unenhanced_sommerfeld_coefficient_mJ_per_K2_per_mol_of_atoms": 1.44, "density_g_per_cm3": 16.42, "volume_Å3_per_atom": 15.72, "magnetic_order": "none", "formation_energy_with_spin_orbit_eV_per_atom": -0.719, "band_gap_with_spin_orbit_eV": 0.0, "states_at_fermi_level_with_spin_orbit_per_eV_per_atom": 0.63, "dimensions_of_bonding": 3, "is_polar": false, "nearest_neighbours_Å": {"Hf–Pd": 2.77, "Hf–Pt": 2.77, "Pt–Pt": 2.77, "Pd–Pt": 2.78, "Pd–Pd": 2.79}, "neighbours": {"Hf": "7 Pt (2 at 2.77, 3 at 2.82 and 2 at 2.83 Å) and 5 Pd at 2.77 to 2.86 Å [cuboctahedron]", "Pd1": "8 Pt (4 at 2.78 and 4 at 2.83 Å), 2 Hf at 2.79 Å and 2 Pd at 2.88 Å [cuboctahedron]", "Pd2": "5 Pd (2 at 2.79, 2 at 2.80 and 1 at 2.81 Å), 5 Pt (2 at 2.80, 2 at 2.81 and 1 at 2.83 Å) and 2 Hf at 2.82 and 2.86 Å [cuboctahedron]", "Pd3": "2 Hf at 2.77 Å, 6 Pt at 2.80 to 2.84 Å and 4 Pd (2 at 2.80, 1 at 2.81 and 1 at 2.88 Å) [cuboctahedron]", "Pt1": "2 Pt at 2.77 Å, 6 Pd at 2.80 Å and 4 Hf at 2.83 Å [cuboctahedron]", "Pt2": "5 Pd (2 at 2.78, 2 at 2.81 and 1 at 2.83 Å), 4 Pt (1 at 2.81 and 3 at 2.83 Å) and 3 Hf at 2.82 Å [cuboctahedron]", "Pt3": "3 Pt (1 at 2.77, 1 at 2.81 and 1 at 2.83 Å), 2 Hf at 2.77 Å and 7 Pd (2 at 2.81, 3 at 2.83 and 2 at 2.84 Å) [cuboctahedron]"}, "shortest_distances_of_other_pairs_Å": {"Hf–Hf": 3.95}, "lowest_mixture_of_other_formulas": [{"formula": "HfPd4Pt3", "space_group": "Immm", "share_of_atoms": 0.389, "formation_energy_eV_per_atom": -0.582, "structure_is_by_analogy": true}, {"formula": "HfPt3", "space_group": "P6_3/mmc", "share_of_atoms": 0.361, "formation_energy_eV_per_atom": -1.15, "structure_is_from": "the Materials Project"}, {"formula": "HfPd8", "space_group": "I4/mmm", "share_of_atoms": 0.25, "formation_energy_eV_per_atom": -0.453, "structure_is_from": "Alexandria"}], "energy_above_that_mixture_meV_per_atom": 19}, "notes_on_the_results": {"notes": ["The relaxed crystal is itself among the listed phases, one from Alexandria.", "No lower state came from starting with parallel or opposed spins."]}, "run_times": {"relaxation_and_ground_state": ["The learned potential PET-MAD, first guess at the structure, which DFT may not use (12 atoms): 13 s on 4 vCPUs (AMD EPYC).", "Our DFT code, r²SCAN single point, 2 runs (12 atoms): 15 s (189 k-points, light settings) and 19 s (54 k-points, spin-polarised) on 4 vCPUs (AMD EPYC).", "Our DFT code, r²SCAN single point, 9 runs (12 atoms): from 13 s (525 k-points) to 20 s (189 k-points, spin-polarised, light settings) on 16 vCPUs (AMD EPYC), summing to 2.4 min.", "Our DFT code, r²SCAN relaxation (12 atoms, 240 k-points, 4 steps): 16 s on 16 vCPUs (AMD EPYC).", "Our DFT code, r²SCAN single point with band energies (12 atoms, 240 k-points, bands at 314 k-points): 27 s on 16 vCPUs (AMD EPYC).", "Our DFT code, r²SCAN single point with density of states (12 atoms, 108 k-points, 864-point k-mesh for the density of states): 16 s on 16 vCPUs (AMD EPYC).", "Our DFT code, r²SCAN+SOC single point with density of states (12 atoms, 108 k-points, 864-point k-mesh for the density of states): 80 s on 16 vCPUs (AMD EPYC).", "Together these used 78 vCPU-minutes."]}}